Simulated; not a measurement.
{"formula": "Rb2PbCl2F4", "space_group": "I4/mmm", "property": "orbital make-up of the electronic states", "method": {"name": "r²SCAN+rVV10, with Löwdin's projections of the states", "program": "our DFT code", "known_error": "In our tests on 61 crystals, our DFT code and VASP agreed within 0.05 eV on a centre and 1 point on a share nine times in ten, but another choice of orbitals often changes a share by 10 to 60% of itself, and typically moves a centre by 0.1 eV, or by 0.3 for an early metal's d and 0.7 for a metal's p."}, "notes": ["Our DFT code projects the states on free atoms' orbitals, made orthogonal by Löwdin's method, and our own script averages over energy, so counts and shares are approximate.", "A shell's centre is the mean energy of the middle 80% of its filled states, over all its element's atoms, and its marks are the means around their 10% and 90% points. Its count includes its share of the bonds, so a formally empty shell has one too.", "What a shell has below the lowest energy that is counted, as in the 2s bands of N, O and F, is left out, so its count can be short.", "Energies are from the valence-band top, and states are counted down to −12 eV, or −17 for Rb 4p and Pb 6s. A shell may have gaps between its marks, so its centre is a mean and needn't be a level. Weight in a distant band can pull a mark far out, and the centre too.", "The shares of the highest filled and the lowest empty state are means over any states that are degenerate with them. Those within 0.3 eV can differ, since a flatter band nearby can outweigh that state.", "The rest of the states lies in shells that aren't named, such as most elements' outer s, or in no orbital, as between the atoms. Most metals' empty p shells aren't projected on, so their neighbours' counts and shares take in part of that weight.", "These states are calculated without spin–orbit coupling, which would split Pb 6p and Rb 4p.", "The remaining notes are on the crystal's structure and ground state.", "The gap of a halide in r²SCAN+rVV10 is typically 25 to 35% too narrow, by our tests."], "structure": {"cell": {"a": 7.202, "c": 9.139}, "sites": [["Rb", "4d", 0, 0.5, 0.25], ["Pb", "2a", 0, 0, 0], ["Cl", "4e", 0, 0, 0.2741], ["F", "8i", 0.2892, 0, 0]], "relaxed_in": "r²SCAN+rVV10", "starting_structure": "a calculated one, made by putting other elements into a structure from the Materials Project or the Crystallography Open Database and relaxing it with the learned potential PET-OMat"}, "values": {"filled_shells": {"Rb 4p": {"electrons_per_atom": 6.0, "centre_eV": -7.06, "lower_mark_eV": -7.1, "upper_mark_eV": -6.9}, "Pb 6s": {"electrons_per_atom": 1.0, "centre_eV": -6.08, "lower_mark_eV": -9.4, "upper_mark_eV": -5.9}, "Pb 6p": {"electrons_per_atom": 0.8, "centre_eV": -2.59, "lower_mark_eV": -3.0, "upper_mark_eV": -1.3}, "Cl 3p": {"electrons_per_atom": 5.5, "centre_eV": -0.31, "lower_mark_eV": -1.8, "upper_mark_eV": 0.0}, "F 2p": {"electrons_per_atom": 5.6, "centre_eV": -1.53, "lower_mark_eV": -3.3, "upper_mark_eV": -0.8}}, "shares_within_0.3_eV_of_the_valence_band_top_percent": {"Cl 3p": 88, "F 2p": 9, "the rest": 2}, "shares_within_0.3_eV_of_the_conduction_band_bottom_percent": {"Pb 6s": 38, "F 2p": 26, "Cl 3p": 21, "the rest": 15}, "shares_of_the_highest_filled_state_percent": {"Cl 3p": 94, "F 2p": 5, "the rest": 1}, "shares_of_the_lowest_empty_state_percent": {"Pb 6s": 36, "F 2p": 24, "Cl 3p": 20, "the rest": 20}}, "ground_state": {"method": "r²SCAN+rVV10", "program": "our DFT code", "energy_above_hull_meV_per_atom": 34, "magnetic_order": "none"}, "notes_on_the_results": {"notes": ["The highest energy at which Rb 4p holds most of the states is −6.91 eV, and the next band begins 0.70 eV above that."]}, "run_times": {"this_property": ["Our DFT code, r²SCAN+rVV10 single point with density of states (9 atoms, 5×5×5 k-mesh, 11×11×11 k-mesh for the density of states): 12 s on 16 vCPUs (Intel Xeon)."]}}